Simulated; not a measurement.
{"formula": "Ba3Sb2", "space_group": "I-42d", "property": "refractive index and optical absorption", "method": {"name": "r²SCAN+rVV10 by independent particles, moved to HSE06's gap, without excitons, local fields, phonons or spin–orbit coupling", "program": "dft", "known_error": "In our tests on 54 crystals with direct gaps over 1.2 eV, it missed the refractive index measured below the gap by 3% on average, while Abbe numbers were about a quarter too high, and absorption near the edge was often only half the measured."}, "notes": ["If p, d or f levels of Sb form a band edge, spin–orbit coupling mixes them, which can brighten a weak or forbidden transition, though not one that parity forbids, and can shrink the spread between polarisations.", "The remaining notes are on the crystal's structure and ground state.", "The ground state's band edges weren't searched for again with spin–orbit coupling, so its gap with that may be too wide. The ground state's two gaps alone don't show whether spin–orbit coupling has inverted the bands.", "With spin–orbit coupling a gap in r²SCAN+rVV10 is usually too narrow, unless the bands are inverted, so it needn't be nearer the real one than the gap without."], "caution": "Some of these results are doubtful; see the notes after them.", "values": {"refractive_index_at_long_wavelengths": 3.11, "electronic_permittivity": 9.68, "refractive_index_at_589_nm": 3.99, "refractive_index_at_589_nm_by_polarisation": {"across c": 3.98, "along c": 4.01}, "birefringence_at_long_wavelengths": 0.187, "birefringence_at_589_nm": 0.025, "abbe_number": null, "onset_of_direct_absorption_at_1_per_μm_eV": 0.77, "onset_above_band_gap_eV": 0.19, "onset_of_direct_absorption_at_10_per_μm_eV": 1.91, "direct_absorption_at_589_nm_per_μm": 23, "efficiency_of_an_ideal_solar_cell_0.5_μm_thick_by_direct_absorption_percent": 16.9}, "structure": {"cell": {"a": 10.502, "c": 31.499}, "sites": [["Ba", "16e", 0.0685, 0.1814, 0.0663], ["Ba", "16e", 0.0729, 0.1866, 0.3921], ["Ba", "16e", 0.0841, 0.1584, 0.7326], ["Sb", "8c", 0, 0, 0.1654], ["Sb", "8d", 0.3794, 0.25, 0.125], ["Sb", "16e", 0.1403, 0.2425, 0.2885]], "relaxed_in": "r²SCAN+rVV10", "starting_structure": "a guess, made by putting other elements into another crystal's structure, and relaxing or resizing it with learned potentials"}, "ground_state": {"method": "r²SCAN+rVV10", "program": "dft", "energy_above_hull_meV_per_atom": 0, "magnetic_order": "none"}, "notes_on_the_results": {"notes": ["Every transition is moved up by 0.28 eV, which makes the least direct gap 0.58 eV, as in HSE06. That is also its band gap. The calculated cell is nearly 3 copies of a smaller one, whose bands it folds together, so the least direct gap here may be an indirect gap of that smaller cell.", "The transition across r²SCAN+rVV10's least direct gap, at Γ in this cell's folded zone, is weak: its Kane energy 2|p|²/m is 0.36 eV, as a mean over polarisations (0.54 across c and 0.00 along c). That is summed over the 2 transitions within about 0.03 eV of the lowest. The first transition at that point whose mean Kane energy is 1 eV or more lies 1.08 eV higher.", "Some polarisation reaches 1 per μm at 0.77 eV, and at 0.97 eV all of them do, a spread of 0.21 eV. By axis, it is first reached at 0.97 eV across c and 0.77 eV along c.", "Up to 8 eV, the mean ε₂, smoothed by 0.1 eV, has peaks of 2.4 at 1.1 eV, 12 at 2.4 eV and 9.7 at 4.4 eV.", "Light of 589 nm lies above the direct gap, so the index there is the real part of a complex one, which we haven't tested and which can change fast with the wavelength. The mean index doesn't rise from 656 nm to 486, where it is 3.82 and 3.05, so it has no Abbe number.", "Sunlight (AM1.5G) offers 63.0 mA/cm² above the band gap of 0.58 eV, of which a film 500 nm thick on a mirror, with no reflection at its front, absorbs 58.0. With only the radiative loss of a perfect absorber with that gap, a film's efficiency would be 16.9%.", "Spin–orbit coupling, which is left out, narrows the band gap by 0.13 eV, and may move the onsets by as much.", "The onsets share the error of HSE06's gap. In our tests on 27 semiconductors to which it gave under 1 eV, HSE06 missed the measured gap by 0.2 eV on average.", "The remaining notes are on the crystal's structure and ground state.", "In r²SCAN+rVV10, a gap as narrow as this crystal's is often half the real one, or less."]}, "run_times": {"this_property": ["HSE06 single point (40 atoms, 9 k-points): 81 s on 32 vCPUs (Intel Xeon).", "r²SCAN+rVV10 single point with independent-particle optics (40 atoms, 32 k-points, 644 bands, k·p interpolation between the k-points): 6.3 min on 16 vCPUs (Intel Xeon).", "r²SCAN+rVV10 single point with independent-particle optics (40 atoms, 32 k-points, 1 k-point for the optics, 176 empty bands): 3.5 min on 16 vCPUs (Intel Xeon).", "Together these used 3.4 vCPU-hours."]}}